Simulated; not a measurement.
{"formula": "SrAg2NiCl8", "space_group": "P2/m", "property": "relaxed structure and formation energy", "method": {"name": "r²SCAN+U+rVV10 (U = 2.4 eV on Ni)", "program": "dft", "known_error": "On oxides and halides with a U in our tests, it missed measured formation enthalpies by 0.03 eV per atom and volumes by 2% on average. Its competing phases and elements may have used any of our builds. Put on one zero, their energies agreed within 0.13 meV per atom in nine of ten, but about one magnetic run in fifty ended in another state."}, "notes": ["The hull is built from a list of measured and predicted phases of these elements, in the same method. Most of those were relaxed by a learned potential and then loosely by DFT, which in a few left the potential's cell as it was.", "The energies of the metals with a U, and of O₂, F₂ and Cl₂, each have a shift that is fitted to measured formation enthalpies.", "The states at the Fermi level are averaged over about 0.1 eV.", "A label such as Cl1 counts that element's sites, in the structure's order.", "Our list of phases has no other structure of this formula, so none was compared.", "r²SCAN+U+rVV10 can choose the wrong magnetic order, or give one to a crystal that really has none."], "caution": "Some of these results are doubtful; see the notes after them.", "values": {"formation_energy_eV_per_atom": -1.117, "energy_above_hull_meV_per_atom": 102, "band_gap_eV": 0.0, "states_at_fermi_level_per_eV_per_atom": 0.33, "unenhanced_sommerfeld_coefficient_mJ_per_K2_per_mol_of_atoms": 0.78, "density_g_per_cm3": 3.74, "volume_Å3_per_atom": 23.88, "magnetic_order": "ferrimagnetic", "kind_of_order_is_decided_in_this_method": true, "net_moment_μB_per_formula_unit": 0.0, "dimensions_of_bonding": 3, "is_polar": false, "nearest_neighbours_Å": {"Ni–Cl": 2.37, "Ag–Cl": 2.56, "Sr–Cl": 2.81}, "neighbours": {"Ag": "6 Cl (2 at 2.56, 2 at 2.63 and 2 at 2.64 Å) [AgCl₆ octahedron, angles 72 to 99°]", "Sr": "6 Cl (2 at 2.81 and 4 at 2.85 Å) [SrCl₆ octahedron, angles 72 to 108°]", "Ni": "6 Cl (4 at 2.37 and 2 at 2.46 Å) [NiCl₆ octahedron]", "Cl1": "2 Ag at 2.63 Å and 1 Sr at 2.81 Å", "Cl2": "1 Ni at 2.46 Å and 2 Ag at 2.64 Å", "Cl3": "1 Ni at 2.37 Å, 1 Ag at 2.56 Å and 1 Sr at 2.85 Å"}, "shortest_distances_of_other_pairs_Å": {"Ag–Ag": 3.7, "Sr–Ni": 3.98}, "lowest_mixture_of_other_formulas": [{"formula": "Ag3Cl5", "space_group": "C2/m", "share_of_atoms": 0.444, "formation_energy_eV_per_atom": -0.551, "structure_is_by_analogy": true}, {"formula": "NiCl2", "space_group": "R-3m", "share_of_atoms": 0.25, "formation_energy_eV_per_atom": -1.039, "structure_is_from": "the Materials Project"}, {"formula": "SrCl2", "space_group": "Pnma", "share_of_atoms": 0.25, "formation_energy_eV_per_atom": -2.857, "structure_is_by_analogy": true}, {"formula": "Cl2", "share_of_atoms": 0.056}], "energy_above_that_mixture_meV_per_atom": 102}, "structure": {"cell": {"a": 5.911, "b": 7.952, "c": 6.098, "beta": 88.47}, "sites": [["Ag", "2i", 0, 0.2672, 0], ["Sr", "1g", 0.5, 0, 0.5], ["Ni", "1h", 0.5, 0.5, 0.5], ["Cl", "2m", 0.2198, 0, 0.1348], ["Cl", "2n", 0.2487, 0.5, 0.1846], ["Cl", "4o", 0.267, 0.2895, 0.6637]], "relaxed_in": "r²SCAN+U+rVV10 (U = 2.4 eV on Ni)", "before_relaxation": {"source": "a calculated one from the Alexandria database", "space_group": "P2/m", "cell": {"a": 6.409, "b": 7.755, "c": 6.608, "beta": 94.78}, "sites": [["Ag", "2i", 0, 0.2663, 0], ["Sr", "1g", 0.5, 0, 0.5], ["Ni", "1h", 0.5, 0.5, 0.5], ["Cl", "2m", 0.2126, 0, 0.1389], ["Cl", "2n", 0.2158, 0.5, 0.1841], ["Cl", "4o", 0.3128, 0.3029, 0.6507]]}}, "notes_on_the_results": {"notes": ["DFT reaches this structure both by itself and after a learned potential has taken the relaxation's first steps. No distortion of lower symmetry was looked for, except any that an order of spins or orbitals brings, so the crystal may be unstable against one.", "Through its 6 Cl, Ag shares edges with 2 Ag, and corners with 4 Sr and 4 Ni. Through its 6 Cl, Sr shares edges with 2 Ni, and corners with 8 Ag. Through its 6 Cl, Ni shares edges with 2 Sr, and corners with 8 Ag.", "The crystal's strongest bonds, judged by their lengths, formed layers before its relaxation, and now form a three-dimensional network. A bond that joins them, Ag–Cl, has shortened from 3.19 to 2.56 Å.", "The formation energy is relative to fcc Ag, fcc Sr (ferromagnetic in r²SCAN+rVV10, unlike the real metal; the moments lower that metal by about 8 meV per Sr atom), Ni's fitted energy and Cl₂'s fitted energy.", "The SrCl₂ in the mixture lies 9 meV per atom below a measured form, which is in space group Fm-3m (COD 1541509).", "Occupations of the d shells' natural orbitals, out of 1 for each spin, with U = 2.4 eV on Ni: Ni, majority 1.00 × 3, 0.98, 0.97 and minority 1.00 × 3, 0.20, 0.18.", "The electrons with a U may settle in several states, and this is the lowest that a search found in this cell.", "The crystal comes out as a metal with its U, which suits insulators: a U favours moments, and an order of charges or orbitals that would open a gap can be missed."]}, "run_times": {"relaxation_and_ground_state": ["The learned potential PET-OMat, first guess at the structure, which DFT may not use (12 atoms): 8 s on 4 vCPUs (Intel Xeon).", "r²SCAN+U+rVV10 single point, 7 runs (12 atoms): from 21 s (24 k-points, spin-polarised, light settings) to 43 s (36 k-points, spin-polarised) on 4 vCPUs (Intel Xeon), summing to 3.4 min.", "r²SCAN+U+rVV10 single point, 26 runs (spin-polarised): from 7 s (12 atoms, 96 k-points, light settings) to 2.7 min (24 atoms, 175 k-points) on 16 vCPUs, summing to 16 min.", "r²SCAN+U+rVV10 search for the lowest filling of the orbitals, 3 runs (12 atoms, 8 k-points, spin-polarised, light settings): 42 s to 6.0 min each on 4 vCPUs (Intel Xeon), summing to 8.5 min.", "r²SCAN+U+rVV10 relaxation, 8 runs (spin-polarised): from 19 s (12 atoms, 60 k-points, 2 steps) to 2.0 min (24 atoms, 75 k-points, 10 steps) on 16 vCPUs, summing to 8.9 min.", "r²SCAN+U+rVV10 single point, 4 runs (spin-polarised, light settings): from 40 s (12 atoms, 96 k-points) to 4.5 min (24 atoms, 54 k-points) on 16 vCPUs (Intel Xeon), summing to 10 min.", "r²SCAN+U+rVV10 single point with band energies, 3 runs (12 atoms, 320 k-points, spin-polarised): from 42 s (bands at 20 k-points) to 49 s (bands at 256 k-points) on 16 vCPUs (Intel Xeon), summing to 2.2 min.", "Together these used 11 vCPU-hours."]}}